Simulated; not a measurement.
{"material": "amorphous SiO₂/largely crystalline HfO₂ with an oxide layer of 50% Nd and 50% Sc, at 3.6×10¹⁴ cations/cm²", "family": "thinner and thicker dipole layers between amorphous silica and largely crystalline hafnia", "design": {"dopant": "Sc", "codopant": "Nd", "share": 50, "cations": 4}, "added_cations_1e14_per_cm2": {"Nd": 1.81, "Sc": 1.81}, "method": "Learned potentials made this structure. NEP89 quenched the two films, and PET-MAD relaxed them, and then, with every mass set to 25 u, melted the middle of the stack at 5000 K, held it at 3200 K for 4.5 ps, cooled it to 1400 K in 9 ps and then to 100 K, and relaxed it. r²SCAN in our DFT code at 500 eV (PAW, Γ point, dipole correction) then relaxed it for up to 12 steps, towards 0.12 eV/Å. Atoms tagged 0 stayed where the potentials put them, and those tagged 2 moved as one body. The undoped stacks' and crystalline oxides' values were calculated beforehand in our DFT code, with the same PAW files. A threshold shift is the vacuum step of a blank, which is the same stack with a layer of HfO₂, less this stack's. The learned potential is poor for open 4f shells, so it melted La in place of Nd, and only the DFT relaxation tells the two apart. There Nd is trivalent, with its 4f electrons held in the core, so their levels are left out of the gap. The blank's layer has as many cations as this one. What HSE06 adds to the blank is taken from a blank with eight. No cell was tested for whether bonds still join the silica to the hafnia.", "check_against_measurements": "At this dose the method failed its check. With La, Al and Y, mean shifts from the blank were 0.165 V off, where predicting no shift gives 0.166, though the three came out in the measured order. From the stack with no layer, which wasn't the check's zero, they were 0.05 V off. The measured values were interpolated or scaled from other doses, and the other elements and quantities are unchecked at this one. No measured shift was compared for Nd. Measured with Sc alone, in other stacks: −0.05 V for a whole film of its oxide, with fixed charge taken out (Adachi et al., ECS Transactions 11(4), 157, 2007).", "limits": "There is no silicon channel, gate metal or fixed charge, and the layer was put at the interface by hand. The potentials have no explicit long-range electrostatics. PET-MAD's energies favour large dipoles more than r²SCAN's do, so it probably exaggerates differences between layers. The slab's free faces can set its gap. The melt's height is fixed by an assumed volume for each oxide, which the added thickness mostly repeats.", "note": "This is one small glass. Its step scatters from glass to glass by 0.6 to 1.2 V, depending on the layer, so only the mean of many is a prediction. A state's shares are as our DFT code divides it among the atoms, and another division would give other shares.", "caution": "Some of these results are doubtful; see the notes after them.", "zero_of_the_shifts": "The blank only adds HfO₂ to HfO₂, which should shift nothing, yet its vacuum step lies 0.21 ± 0.05 V from that of the stack with no layer, for an unknown cause. So the zero of these shifts is unsure by about that much, and those from the blank were mostly more negative than the measured ones.", "threshold_shift_of_all_cells_V": {"mean": -0.239, "standard_error": 0.07, "cells": 127, "mean_from_the_stack_with_no_layer": -0.028}, "r2SCAN": {"vacuum_step_hafnia_less_silica_eV": -0.682, "slab_gap_eV": 4.229, "highest_filled_state_shares": {"O": 0.95, "Si": 0.0, "Hf": 0.05, "Nd": 0.0, "Sc": 0.0}, "lowest_empty_state_shares": {"O": 0.41, "Si": 0.02, "Hf": 0.26, "Nd": 0.02, "Sc": 0.29}, "threshold_shift_V": 0.391, "largest_force_left_eV_per_angstrom": 0.38, "dopants": {"Nd": {"effective_coordination_number": 5.03, "oxygen_bond_angstrom": 2.401, "share_of_its_oxygens_on_Si": 0.18, "share_of_its_oxygens_on_Hf": 0.82}, "Sc": {"effective_coordination_number": 3.5, "oxygen_bond_angstrom": 1.998, "share_of_its_oxygens_on_Si": 0.38, "share_of_its_oxygens_on_Hf": 0.75}}, "Si_O_Si_bridges": 43, "oxygens_on_one_Si": 10, "O_O_bonds": 0}, "structure_from_the_learned_potentials": {"cell_angstrom": [10.5, 10.5, 28.0], "elements": "O O O O Si O O Si O Si O Si O O O O O Si Si O O Si Si Si O Si O O O Si O O O Si Si O O O Si O Si O O Si O Si O O Si O O O O O Si O O O O O O Si O Si Si O O O Si O O Si O O Hf O O O O O Hf O Hf Hf O O O Hf Hf O Hf Hf O O Hf Hf O O O O O O O O O Hf O O Hf Hf O O O O O O O Hf O O O Hf Hf Hf O Hf Hf O O O Hf O O O Hf O O O Hf O Hf O Hf O Nd Nd Sc O O Sc O O O O", "tags": "1110101011001110101010100111111101010000011100000000000110011100111100011122121222121121222221111111221212212122121121211121112222122112211121221111111111", "positions_angstrom": [[3.296, 4.883, 9.301], [9.414, 8.8, 12.193], [9.605, 2.669, 12.286], [5.884, 2.443, 5.717], [0.526, 2.806, 11.362], [0.564, 1.267, 5.632], [7.223, 1.692, 12.606], [8.22, 1.629, 8.518], [9.019, 5.836, 9.115], [4.22, 5.116, 10.624], [4.979, 0.571, 7.483], [3.121, 4.092, 7.9], [8.575, 1.6, 14.848], [0.55, 8.802, 10.117], [0.796, 4.469, 14.85], [8.508, 2.124, 5.478], [1.134, 10.36, 12.127], [9.2, 8.319, 6.095], [1.544, 7.909, 9.201], [8.0, 7.351, 5.489], [5.611, 1.067, 9.98], [5.835, 0.018, 8.736], [7.231, 0.989, 14.092], [1.862, 1.843, 8.995], [3.276, 1.653, 5.849], [4.508, 7.685, 9.283], [8.289, 2.103, 10.098], [5.14, 6.462, 10.167], [1.427, 7.838, 12.52], [10.298, 5.667, 10.1], [7.519, 4.175, 11.764], [1.072, 6.377, 9.413], [7.012, 6.582, 7.766], [7.268, 5.181, 13.048], [3.934, 6.487, 6.387], [3.045, 8.136, 9.861], [9.583, 1.3, 7.714], [5.411, 6.386, 5.693], [4.66, 1.943, 6.667], [0.157, 7.94, 5.445], [6.974, 6.236, 6.164], [3.526, 5.641, 11.968], [3.179, 1.877, 9.877], [8.067, 2.649, 11.605], [1.915, 0.639, 7.903], [9.534, 1.0, 6.111], [1.792, 3.168, 8.032], [2.84, 7.321, 5.528], [8.152, 7.243, 8.726], [7.395, 0.229, 8.329], [2.162, 9.77, 5.642], [4.149, 7.168, 7.829], [7.429, 4.682, 5.846], [3.195, 5.057, 6.612], [1.643, 8.293, 6.025], [10.263, 7.348, 14.979], [7.888, 7.899, 10.184], [9.048, 9.944, 5.844], [7.467, 2.858, 7.759], [5.904, 5.1, 13.862], [7.545, 6.782, 12.649], [8.61, 7.497, 11.623], [4.41, 3.12, 7.756], [1.981, 0.748, 6.258], [4.529, 2.025, 10.746], [0.655, 1.795, 10.087], [5.476, 8.995, 9.152], [4.929, 3.626, 10.835], [7.337, 3.072, 6.151], [9.196, 7.953, 7.698], [1.437, 8.235, 7.622], [0.528, 8.934, 11.752], [5.788, 8.849, 16.383], [0.395, 8.544, 18.952], [2.265, 0.52, 22.127], [0.513, 6.918, 22.551], [6.159, 6.456, 17.886], [2.268, 9.766, 20.542], [8.095, 0.89, 17.966], [5.766, 9.774, 20.539], [9.264, 0.521, 22.125], [5.766, 7.247, 20.74], [9.246, 9.822, 18.378], [5.765, 0.524, 22.123], [9.263, 3.392, 16.53], [7.578, 3.593, 18.658], [5.765, 1.997, 20.733], [9.473, 4.534, 18.315], [7.516, 8.36, 21.023], [7.516, 4.478, 22.496], [5.765, 5.773, 22.128], [0.517, 3.106, 21.024], [4.016, 4.477, 22.499], [2.324, 3.071, 16.714], [5.55, 4.593, 18.323], [9.766, 3.396, 14.52], [3.892, 8.305, 18.901], [4.08, 3.291, 18.981], [4.203, 1.404, 12.186], [3.807, 5.2, 17.323], [0.515, 4.476, 22.496], [9.266, 7.242, 20.73], [9.071, 9.136, 16.507], [7.518, 6.92, 22.55], [7.647, 8.637, 18.883], [7.516, 3.11, 21.022], [2.265, 7.239, 20.736], [0.92, 5.512, 17.648], [4.014, 8.358, 21.026], [2.322, 4.197, 18.359], [7.516, 9.728, 22.498], [0.514, 9.726, 22.493], [5.957, 3.634, 16.642], [2.265, 1.989, 20.735], [3.491, 10.362, 16.994], [1.104, 0.513, 14.779], [4.013, 6.919, 22.555], [7.551, 2.326, 16.792], [9.266, 1.992, 20.735], [0.778, 0.105, 17.477], [3.571, 1.451, 14.856], [2.15, 1.185, 16.351], [4.015, 3.11, 21.024], [5.78, 8.299, 18.248], [6.681, 9.981, 14.013], [2.54, 0.804, 13.134], [2.265, 5.77, 22.128], [5.765, 4.525, 20.541], [4.015, 1.669, 22.551], [4.017, 9.727, 22.5], [4.897, 10.209, 15.167], [7.514, 1.671, 22.548], [9.263, 9.77, 20.54], [3.67, 9.417, 13.807], [1.207, 6.253, 15.785], [9.266, 4.519, 20.538], [0.515, 1.667, 22.554], [1.727, 8.181, 16.535], [2.159, 9.149, 18.23], [8.856, 6.088, 17.334], [9.265, 5.772, 22.122], [1.615, 2.582, 12.518], [0.516, 8.355, 21.022], [2.268, 4.518, 20.543], [4.136, 4.151, 15.109], [7.991, 7.175, 15.741], [0.285, 9.238, 15.558], [0.516, 3.291, 18.927], [6.187, 1.472, 15.309], [3.165, 7.291, 13.069], [0.314, 4.227, 10.613], [2.93, 6.265, 14.737], [9.778, 6.394, 11.453], [8.469, 4.794, 14.123]]}, "structure_after_r2SCAN": {"cell_angstrom": [10.5, 10.5, 28.0], "elements": "O O O O Si O O Si O Si O Si O O O O O Si Si O O Si Si Si O Si O O O Si O O O Si Si O O O Si O Si O O Si O Si O O Si O O O O O Si O O O O O O Si O Si Si O O O Si O O Si O O Hf O O O O O Hf O Hf Hf O O O Hf Hf O Hf Hf O O Hf Hf O O O O O O O O O Hf O O Hf Hf O O O O O O O Hf O O O Hf Hf Hf O Hf Hf O O O Hf O O O Hf O O O Hf O Hf O Hf O Nd Nd Sc O O Sc O O O O", "tags": "1110101011001110101010100111111101010000011100000000000110011100111100011122121222121121222221111111221212212122121121211121112222122112211121221111111111", "positions_angstrom": [[3.265, 4.901, 9.298], [9.348, 8.891, 11.986], [9.613, 2.737, 12.136], [5.884, 2.443, 5.717], [0.489, 2.896, 11.216], [0.564, 1.267, 5.632], [7.169, 1.826, 12.435], [8.22, 1.629, 8.518], [9.057, 5.863, 9.054], [4.208, 5.14, 10.615], [4.979, 0.571, 7.483], [3.121, 4.092, 7.9], [8.61, 1.6, 14.603], [0.681, 9.12, 10.11], [0.729, 4.806, 14.477], [8.508, 2.124, 5.478], [0.895, 10.313, 12.649], [9.2, 8.319, 6.095], [1.57, 8.076, 9.225], [8.0, 7.351, 5.489], [5.616, 1.074, 9.962], [5.835, 0.018, 8.736], [7.254, 1.042, 13.873], [1.862, 1.843, 8.995], [3.276, 1.653, 5.849], [4.52, 7.711, 9.268], [8.318, 2.152, 10.042], [5.108, 6.495, 10.175], [1.416, 7.858, 12.282], [10.317, 5.744, 10.051], [7.542, 4.316, 11.576], [1.077, 6.566, 9.496], [7.012, 6.582, 7.766], [7.358, 5.15, 13.002], [3.934, 6.487, 6.387], [3.092, 8.258, 9.838], [9.583, 1.3, 7.714], [5.411, 6.386, 5.693], [4.66, 1.943, 6.667], [0.157, 7.94, 5.445], [6.974, 6.236, 6.164], [3.535, 5.626, 11.987], [3.182, 1.878, 9.862], [8.064, 2.781, 11.503], [1.915, 0.639, 7.903], [9.534, 1.0, 6.111], [1.792, 3.168, 8.032], [2.84, 7.321, 5.528], [8.152, 7.243, 8.726], [7.395, 0.229, 8.329], [2.162, 9.77, 5.642], [4.149, 7.168, 7.829], [7.429, 4.682, 5.846], [3.195, 5.057, 6.612], [1.643, 8.293, 6.025], [10.096, 7.863, 14.34], [7.823, 7.829, 10.19], [9.048, 9.944, 5.844], [7.467, 2.858, 7.759], [5.905, 5.239, 13.635], [7.686, 6.819, 12.768], [8.614, 7.501, 11.606], [4.41, 3.12, 7.756], [1.981, 0.748, 6.258], [4.558, 2.076, 10.682], [0.655, 1.754, 10.072], [5.519, 8.989, 9.127], [4.954, 3.664, 10.747], [7.337, 3.072, 6.151], [9.196, 7.953, 7.698], [1.437, 8.235, 7.622], [0.478, 9.032, 11.745], [5.818, 9.019, 16.044], [0.479, 8.775, 18.455], [2.422, 0.837, 21.623], [0.67, 7.236, 22.048], [6.578, 6.663, 17.334], [2.426, 10.084, 20.039], [8.094, 1.186, 17.663], [5.923, 10.091, 20.036], [9.421, 0.838, 21.621], [5.922, 7.564, 20.236], [9.4, 10.198, 17.918], [5.922, 0.841, 21.62], [9.517, 3.418, 16.252], [7.767, 3.956, 18.16], [5.922, 2.314, 20.23], [9.685, 4.826, 17.764], [7.673, 8.678, 20.519], [7.673, 4.796, 21.993], [5.922, 6.091, 21.624], [0.674, 3.424, 20.521], [4.174, 4.795, 21.996], [2.493, 3.563, 16.322], [5.762, 4.854, 17.834], [10.098, 3.283, 14.294], [3.998, 8.558, 18.395], [4.22, 3.629, 18.49], [4.22, 1.504, 12.133], [4.071, 5.669, 16.954], [0.672, 4.794, 21.993], [9.423, 7.559, 20.227], [9.16, 9.577, 16.023], [7.675, 7.238, 22.046], [7.797, 8.921, 18.382], [7.673, 3.428, 20.519], [2.422, 7.557, 20.233], [1.116, 6.022, 17.329], [4.171, 8.676, 20.523], [2.534, 4.738, 17.937], [7.673, 10.046, 21.994], [0.671, 10.043, 21.99], [6.012, 3.812, 16.21], [2.422, 2.307, 20.232], [3.512, 10.67, 16.647], [0.935, 1.454, 14.69], [4.17, 7.236, 22.051], [7.651, 2.56, 16.395], [9.424, 2.31, 20.232], [0.885, 0.542, 17.368], [3.535, 1.713, 14.657], [2.167, 1.664, 16.253], [4.172, 3.427, 20.521], [5.931, 8.411, 17.876], [6.716, 10.034, 13.762], [2.548, 1.047, 13.076], [2.422, 6.087, 21.625], [5.922, 4.842, 20.038], [4.172, 1.987, 22.047], [4.174, 10.045, 21.996], [4.869, 10.434, 14.966], [7.671, 1.988, 22.045], [9.42, 10.087, 20.036], [3.58, 9.672, 13.622], [0.813, 6.624, 15.393], [9.423, 4.836, 20.035], [0.672, 1.985, 22.051], [1.545, 8.673, 15.913], [2.211, 9.359, 17.697], [9.357, 6.251, 16.37], [9.422, 6.09, 21.619], [1.602, 2.755, 12.351], [0.673, 8.673, 20.518], [2.425, 4.836, 20.04], [4.067, 4.579, 14.777], [7.99, 7.686, 15.302], [0.199, 9.701, 14.8], [0.72, 3.671, 18.412], [6.2, 1.559, 15.051], [3.156, 7.443, 12.901], [0.329, 4.266, 10.403], [2.769, 6.562, 14.556], [9.769, 6.396, 11.424], [8.452, 4.462, 13.968]]}, "notes_on_the_results": {"known_limit": "Where our DFT code holds a lanthanide's 4f shell in the core, it uses pslibrary's PAW files with an added f projector. That projector was set by agreement with VASP, so a repeat in VASP isn't wholly independent. "}, "run_times": ["melt and quench of 2 cells with the learned potential PET-MAD, 64 runs (154 atoms): 2,997 to 4,966 s each on 4 vCPUs (AMD EPYC, Intel Xeon).", "r²SCAN relaxation in our DFT code, 128 runs (154 atoms): 98 to 805 s each on 16 vCPUs (AMD EPYC, Intel Xeon).", "HSE06 single point in our DFT code, 4 runs (154 atoms): 372 to 585 s each on 16 vCPUs (AMD EPYC)."]}